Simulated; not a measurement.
{"formula": "Cs2Tl3Br5", "space_group": "C2/m", "property": "spin–orbit splittings at the band edges", "method": {"name": "r²SCAN with spin–orbit coupling", "program": "dft", "known_error": "In our tests on 11 semiconductors with no atom heavier than tellurium, r²SCAN's split-off energies were typically 5% under the measured ones (in Carrier and Wei, arXiv:cond-mat/0403409), while its gaps are usually too narrow, and its spin splittings have had only one test against measurement (Sakano et al., arXiv:1205.3005)."}, "notes": ["The bands, and so the gap, were made self-consistent with spin–orbit coupling, with no atom moved.", "The crystal has an inversion, which with time reversal keeps every level twofold, so no band's spins are split.", "Coordinates of k are in the reciprocal axes of the conventional cell.", "The remaining notes are on the crystal's structure and ground state.", "Without spin–orbit coupling, the gap in r²SCAN+rVV10 of a halide of Tl or Pb is typically about 10% too narrow.", "With spin–orbit coupling a gap in r²SCAN+rVV10 is usually too narrow, so it needn't be nearer the real one than the gap without."], "values": {"r²SCAN_gap_without_the_coupling_eV": 3.05, "r²SCAN_gap_with_the_coupling_eV": 2.87, "valence_top_at": "near k = (0.02, 0.26, −0.5)", "conduction_bottom_at": "zone-boundary point k = (0.5, 0.5, 0)", "valence_spin_splitting_meV": 0, "valence_spin_splitting_coefficient_α_eV_Å": 0, "conduction_spin_splitting_meV": 0, "conduction_spin_splitting_coefficient_α_eV_Å": 0}, "structure": {"cell": {"a": 17.483, "b": 4.639, "c": 12.357, "beta": 126.57}, "sites": [["Cs", "4i", 0.1669, 0, 0.7655], ["Tl", "2a", 0, 0, 0], ["Tl", "4i", 0.387, 0, 0.6304], ["Br", "2d", 0, 0.5, 0.5], ["Br", "4i", 0.2061, 0, 0.304], ["Br", "4i", 0.4041, 0, 0.08]], "relaxed_in": "r²SCAN+rVV10", "starting_structure": "a calculated one from the Alexandria database"}, "ground_state": {"method": "r²SCAN+rVV10", "program": "dft", "energy_above_hull_meV_per_atom": 53, "magnetic_order": "none"}, "notes_on_the_results": {"notes": ["Without the coupling, neither edge is a threefold level that lies clear of the other bands, so no split-off energy is given."]}, "run_times": {"this_property": ["r²SCAN single point, 2 runs (10 atoms): 7 s (24 k-points) and 17 s (108 k-points) on 4 vCPUs.", "r²SCAN single point with band energies, 3 runs (10 atoms, 24 k-points): from 9 s (bands at 52 k-points) to 10 s (bands at 76 k-points) on 16 vCPUs (AMD EPYC), summing to 28 s.", "r²SCAN+SOC single point with band energies (10 atoms, 24 k-points, with a search for the band edges over many further k-points): 12 s on 16 vCPUs (AMD EPYC).", "Together these used 12 vCPU-minutes."]}}